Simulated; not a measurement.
{"formula": "KTaO3", "space_group": "Pm-3m", "property": "sound speeds, the Debye temperature, and rough estimates of the thermal conductivity", "method": {"name": "Christoffel's equation for sound, starting from the crystal as relaxed in optB86b-vdW", "program": "VASP 6.6.1", "run_in": "optB86b-vdW", "by_quantity": ["Debye temperature, longitudinal speed of sound, transverse speed of sound: optB86b-vdW, from the elastic constants"], "in_general": "The elastic constants, from strained cells in the ground state's own method, give the speeds and the Debye temperature. Cahill's model gives the conductivity of a glass, and Slack's formula a rough one for the crystal, with no scattering calculated and the anharmonicity guessed from Poisson's ratio. In our test on 51 measured crystals, with r²SCAN's elastic constants, Slack's was typically off by a factor of 2.6, either way. The ground state's own program gives the stresses. Our own scripts fit the elastic constants to them, and apply the published formulas."}, "values": {"longitudinal_sound_speed_of_a_polycrystal_in_km/s": 7.3, "shear_sound_speed_of_a_polycrystal_in_km/s": 4.3, "Debye_mean_of_the_sound_speeds_in_km/s": 4.72, "highest_sound_speed_in_any_direction_in_km/s": 8.0, "lowest_sound_speed_in_any_direction_in_km/s": 3.8, "acoustic_impedance_of_a_polycrystal_in_MRayl": 50.7, "Debye_temperature_from_the_elastic_constants_in_K": 600, "least_lattice_thermal_conductivity_at_300_K_by_Cahill's_model_in_W/(m_K)": 1.28, "lattice_thermal_conductivity_at_300_K_by_Slack's_formula_in_W/(m_K)": 48.7}, "structure": {"cell": {"a": 4.002}, "sites": [["K", "1a", 0, 0, 0], ["Ta", "1b", 0.5, 0.5, 0.5], ["O", "3c", 0, 0.5, 0.5]], "relaxed_in": "optB86b-vdW", "starting_structure": "a measured one from the Crystallography Open Database"}, "notes_on_the_results": {"notes": ["Sound, from the elastic constants by VASP's optB86b-vdW: in a polycrystal 7.30 km/s lengthwise and 4.30 in shear, from a bulk modulus of 199 GPa, a shear modulus of 128 GPa and a density of 6.94 g/cm³. Its acoustic impedance is 50.7 MRayl.", "The three waves' speeds in km/s are 8.00, 3.80 and 3.80 along a. Over all directions they range from 3.80 to 8.00.", "Debye temperature: 600 K, from a mean speed of 4.72 km/s, which is over the single crystal's directions and weights the slowest waves most.", "Cahill's model gives 1.28 W/(m K) at 300 K for the conductivity that its lattice would have as a glass, which is roughly the least that it could have.", "Slack's formula gives 49 W/(m K) at 300 K, for 5 atoms in the primitive cell and a Grüneisen parameter of 1.43, which is only guessed from Poisson's ratio, 0.24. No scattering of phonons was calculated."]}, "run_times": {"this_calculation": ["The learned potential PET-OMat, finite-difference Hessian to precondition DFT's relaxation, 2 runs (5 atoms): 1 s each on 4 vCPUs (AMD EPYC).", "VASP, optB86b-vdW relaxation in a fixed cell for the elastic constants, 2 runs (5 atoms, 7×7×7 k-mesh, 1 step): 31 to 40 s each on 16 vCPUs (AMD EPYC).", "Together these used 19 vCPU-minutes."]}}